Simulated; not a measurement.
{"formula": "YMg2Zn10", "space_group": "Fmmm", "property": "optical response and colour of a metal", "method": {"name": "r²SCAN", "program": "dft", "known_error": "In our tests on 21 metals, its reflectance near 633 nm missed the measured one by 4 percentage points in the median, but by 19 to 28 in copper, TiN and AuAl₂, and in an earlier test by 38 in VN."}, "notes": ["The spectrum is that of independent particles, without local fields or spin–orbit coupling. The free electrons' damping isn't calculated, but taken as 0.1 eV. The transitions between bands are smeared by 0.1 eV, and their lifetimes, which would smooth peaks and dips, are left out.", "A reflectance is a flat surface's at normal incidence, and the colour is that of its mirror reflection in daylight. They and ε are means over polarisations. The film is free-standing and has that mean ε, and the sunlight is AM1.5G. The sphere is far smaller than the wavelength, and a value for a range is a mean over photon energy.", "The lowest plasmon is taken as the first energy at which ε₁ rises through zero with an ε₂ under 2, or under 5 if that zero is sharp. The strongest peak of energy loss can lie far higher. Over 8 eV ε₁ often grazes zero, so the plasmon can be many eV wide, and another zero could have counted. Its energy hasn't been tested against measurement."], "structure": {"cell": {"a": 5.438, "b": 12.244, "c": 12.732}, "sites": [["Y", "4a", 0, 0, 0], ["Mg", "8d", 0.25, 0, 0.25], ["Zn", "8e", 0.25, 0.25, 0], ["Zn", "16m", 0, 0.1096, 0.3963], ["Zn", "16m", 0, 0.1833, 0.1721]], "relaxed_in": "r²SCAN", "starting_structure": "a calculated one from the Alexandria database"}, "values": {"unscreened_plasma_energy_of_free_electrons_eV": 5.26, "least_unscreened_plasma_energy_over_polarisations_eV": 4.52, "polarisation_of_plasmon_and_onset": "along a", "lowest_plasmon_eV": 12.26, "interband_onset_eV": null, "reflectance_percent": {"450 nm": 71, "550 nm": 71, "633 nm": 70, "650 nm": 70}, "permittivity_at_633_nm": {"ε1": -15, "ε2": 36}, "interband_ε2": {"0.5 eV": 64, "0.75 eV": 59, "1 eV": 57, "1.25 eV": 46, "1.5 eV": 45, "2 eV": 34, "3 eV": 15, "5 eV": 3.6}, "plasmonic_quality_−ε1/ε2_at_633_nm": 0.41, "colour_CIELAB": {"L*": 87, "a*": 0, "b*": 0, "C*": 0}, "sunlight_absorbed_by_an_opaque_piece_percent": 29, "daylight_through_a_10_nm_film_percent": 12, "width_of_hyperbolic_range_eV": 0.0, "absorption_of_a_small_sphere_in_water_um2_per_um3": {"400 to 700 nm": 9.1, "700 to 1350 nm": 3.0}, "mean_interband_ε2_from_800_to_2500_nm": 54}, "ground_state": {"method": "r²SCAN", "program": "dft", "energy_above_hull_meV_per_atom": 95, "magnetic_order": "none"}, "notes_on_the_results": {"notes": ["The free electrons' plasma energy is 5.26 eV (6.3 along a, 4.5 along b and 4.8 along c). The plasmon is given for light polarised along a, where the crystal conducts best. With the transitions between bands, the lowest plasmon lies at 12.26 eV, where that polarisation's ε₁ rises through zero and ε₂, with the free electrons' part, is 0.54.", "For light polarised along a, the ε₂ of the transitions between bands is already over 1 at 0.3 eV, the lowest energy that is looked at, so no onset is given. A clear window, in which it stays under 1 just above the plasmon, is looked for only where the plasmon lies under 5 eV.", "At 633 nm, depending on the polarisation, it reflects 73% along a, 65% along b and 72% along c, a contrast of 8 points.", "The absorption of a small sphere of it in water has no strong, clear peak between 0.5 and 5 eV, but rises to 76 μm² per μm³ by 5 eV. The sphere's plasmon needs ε₁ near −3.5 and a small ε₂.", "From 0.70 eV to 0.86 eV, ε₁ is negative for one polarisation and positive for another. But to count as hyperbolic it has to be larger in size than ε₂ in both, and no such range is 0.05 eV wide. Within that stretch it comes nearest at 0.78 eV, where ε is −31 + 51i along a, 4.9 + 76i along b and −4.5 + 71i along c."]}, "run_times": {"this_property": ["r²SCAN single point with independent-particle optics (13 atoms, 375 k-points, 147 bands, k·p interpolation between the k-points): 2.0 min on 4 vCPUs (AMD EPYC)."]}}